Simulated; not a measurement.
{"formula": "BaPb3S4", "space_group": "Cmmm", "property": "refractive index and optical absorption", "method": {"name": "r²SCAN+rVV10 by independent particles, moved to HSE06's gap, without excitons, local fields, phonons or spin–orbit coupling", "program": "dft", "known_error": "In our test on PbTe, whose gap spin–orbit coupling nearly closes, this method falsely made it a solar cell of 28% efficiency."}, "notes": ["If p, d or f levels of Pb form a band edge, spin–orbit coupling mixes them, which can shrink the spread between polarisations.", "The onsets share the error of HSE06's gap. In our tests on 56 compounds of Tl, Pb or Bi, HSE06 without spin–orbit coupling missed the measured gap by 0.5 eV on average, and was usually too wide.", "The remaining notes are on the crystal's structure and ground state.", "Without spin–orbit coupling, the gap in r²SCAN+rVV10 of a compound of Pb, Bi or Po can be far wider than the real one, as it is in PbTe and Bi₂Te₃.", "With spin–orbit coupling a gap in r²SCAN+rVV10 is usually too narrow, so it needn't be nearer the real one than the gap without."], "caution": "Some of these results are doubtful; see the notes after them.", "values": {"refractive_index_at_long_wavelengths": 3.13, "electronic_permittivity": 9.8, "refractive_index_at_589_nm": 3.75, "refractive_index_at_589_nm_by_polarisation": {"along a": 3.72, "along b": 3.8, "along c": 3.75}, "birefringence_at_long_wavelengths": 0.02, "birefringence_at_589_nm": 0.084, "abbe_number": null, "onset_of_direct_absorption_at_1_per_μm_eV": 1.59, "onset_above_band_gap_eV": 0.23, "onset_of_direct_absorption_at_10_per_μm_eV": 2.37, "direct_absorption_at_589_nm_per_μm": 5.4, "efficiency_of_an_ideal_solar_cell_0.5_μm_thick_by_direct_absorption_percent": 27.0}, "structure": {"cell": {"a": 8.57, "b": 12.107, "c": 4.285}, "sites": [["Ba", "2a", 0, 0, 0], ["Pb", "2b", 0.5, 0, 0], ["Pb", "4f", 0.25, 0.25, 0.5], ["S", "4h", 0.259, 0, 0.5], ["S", "4i", 0, 0.2545, 0]], "relaxed_in": "r²SCAN+rVV10", "starting_structure": "a calculated one from the Alexandria database"}, "ground_state": {"method": "r²SCAN+rVV10", "program": "dft", "energy_above_hull_meV_per_atom": 15, "magnetic_order": "none"}, "notes_on_the_results": {"notes": ["Spin–orbit coupling takes much of HSE06's gap, so this spectrum, which lacks it, may be far from the real one.", "Every transition is moved up by 0.25 eV, which makes the least direct gap 1.36 eV, as in HSE06. That is also its band gap.", "The transition across r²SCAN+rVV10's least direct gap, at Γ, is allowed: its Kane energy 2|p|²/m is 1.54 eV, as a mean over polarisations (4.6 along a, 0.00 along b and 0.00 along c).", "Some polarisation reaches 1 per μm at 1.46 eV, and at 1.79 eV all of them do, a spread of 0.33 eV. By axis, it is first reached at 1.46 eV along a, 1.79 eV along b and 1.49 eV along c.", "Up to 8 eV, the mean ε₂, smoothed by 0.1 eV, has a peak of 17 at 3.6 eV.", "Light of 589 nm lies above the direct gap, so the index there is the real part of a complex one, which we haven't tested and which can change fast with the wavelength. The mean index rises by 0.4050 from 656 to 486 nm, for an Abbe number of 6.8, which doesn't count, since the crystal absorbs at or near those wavelengths.", "Sunlight (AM1.5G) offers 34.3 mA/cm² above the band gap of 1.36 eV, of which a film 500 nm thick on a mirror, with no reflection at its front, absorbs 27.7. With only the radiative loss of a perfect absorber with that gap, a film's efficiency would be 27.0%.", "Spin–orbit coupling, which is left out, narrows the least direct gap by 0.69 eV, and may move the onsets by as much. The absorption at 589 nm could then be much stronger. A solar cell's efficiency could be far from this one."]}, "run_times": {"this_property": ["HSE06 single point with band energies (8 atoms, 105 k-points, bands at 7 k-points): 21 s on 16 vCPUs (Intel Xeon).", "r²SCAN+rVV10 single point with independent-particle optics (8 atoms, 80 k-points, 20-point k-mesh for the optics, 84 bands, k·p interpolation between the k-points): 52 s on 4 vCPUs (Intel Xeon).", "r²SCAN+rVV10 single point with independent-particle optics (8 atoms, 80 k-points, 1 k-point for the optics, 18 empty bands): 20 s on 4 vCPUs (Intel Xeon).", "Together these used 10 vCPU-minutes."]}}